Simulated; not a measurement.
{"formula": "Sr2IrPtZn6", "space_group": "Fm-3m", "property": "Bader charges", "method": {"name": "r²SCAN, with Bader's analysis of the density", "program": "our DFT code", "known_error": "In our tests on over 100 crystals, our DFT code's and VASP's mean charges of an element differed by 0.01 e in the median, and by about 0.3 e at most, in perchlorates, where our DFT code's match a calculation with all the electrons."}, "notes": ["A Bader charge is not an oxidation state: in a salt it's usually smaller, and in an alloy it also counts how the atoms share the space.", "Our own script averages the atoms' charges, and gives any maximum of the density on a bond between two like atoms of a non-metal or metalloid to those atoms.", "Electrons between the atoms, as in an electride, count as an atom's unless the density has a maximum there.", "The values leave out spin–orbit coupling."], "structure": {"cell": {"a": 9.629}, "sites": [["Sr", "8c", 0.25, 0.25, 0.25], ["Ir", "4a", 0, 0, 0], ["Pt", "4b", 0.5, 0.5, 0.5], ["Zn", "24e", 0.2489, 0, 0]], "relaxed_in": "r²SCAN", "starting_structure": "a calculated one from the Alexandria database"}, "values": {"mean_charges_e": {"Sr": 1.45, "Ir": -1.48, "Pt": -1.51, "Zn": 0.02}, "mean_basin_volumes_Å3": {"Sr": 21.2, "Ir": 27.0, "Pt": 27.2, "Zn": 21.1}}, "ground_state": {"method": "r²SCAN", "program": "our DFT code", "energy_above_hull_meV_per_atom": 51, "magnetic_order": "none"}, "run_times": {"this_property": ["Our DFT code, r²SCAN single point with Bader charges (10 atoms, 432 k-points): 16 s on 4 vCPUs (AMD EPYC)."]}}